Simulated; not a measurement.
{"material": "amorphous Ni₄₆Fe₃₈B₁₆", "nominal_atomic_percent": {"B": 16.0, "Fe": 38.0, "Ni": 46.0}, "how_its_cells_were_made": "The learned potential PET-OMat-S 1.0 cooled 4 melts of about 100 atoms (starting temperature 2700 to 2900 K) at 73 to 79 K/ps, with its pressure corrected to DFT's, to 45% of their starting temperature, and then to 300 K in a few ps. VASP, in r²SCAN at one k-point, with collinear spin from a ferromagnetic start, then relaxed each glass's atoms and volume at 0 K. So fast a quench leaves more disorder than a real glass has, and the composition may really crystallise or unmix.", "cell": "Number 3 of 4. One cell's values scatter about the glass's.", "atoms_in_the_cell": {"B": 16, "Fe": 38, "Ni": 46}, "structure": {"method": "A learned potential's quench, relaxed in r²SCAN by VASP.", "cubic_cell_side_angstrom": 10.113, "positions_angstrom": {"B": [[2.64, 4.15, 6.05], [4.33, 0.29, 3.16], [8.44, 1.86, 4.54], [7.08, 2.39, 8.47], [7.85, 0.18, 0.93], [6.97, 0.88, 4.87], [3.12, 7.2, 3.82], [9.64, 4.69, 7.49], [2.66, 7.23, 0.84], [1.35, 0.98, 1.48], [9.2, 5.24, 4.64], [9.91, 9.11, 2.95], [5.22, 8.39, 5.69], [6.4, 6.01, 3.29], [4.51, 6.17, 8.03], [4.3, 1.28, 7.26]], "Fe": [[3.54, 1.25, 1.21], [8.6, 9.77, 4.49], [4.86, 3.4, 0.97], [0.72, 4.51, 9.32], [3.89, 8.66, 2.18], [2.43, 1.2, 5.94], [6.59, 2.9, 4.77], [8.07, 1.42, 6.66], [2.64, 3.2, 9.81], [8.35, 5.85, 2.87], [3.11, 3.66, 2.62], [1.02, 3.02, 1.82], [8.49, 0.5, 9.03], [7.85, 7.93, 7.88], [8.97, 3.56, 5.88], [6.01, 9.37, 3.84], [5.24, 2.06, 2.98], [3.54, 5.48, 9.93], [6.25, 6.62, 6.5], [0.75, 9.27, 8.79], [2.23, 9.32, 0.51], [10.01, 7.18, 1.6], [0.62, 7.02, 7.45], [5.85, 5.44, 1.2], [0.78, 5.39, 3.36], [8.97, 2.21, 1.0], [6.66, 1.82, 0.35], [3.42, 9.12, 4.61], [4.8, 7.51, 0.18], [6.23, 0.39, 8.15], [7.55, 1.23, 2.78], [7.3, 4.41, 7.38], [0.83, 5.25, 5.85], [7.41, 4.1, 9.93], [1.08, 3.16, 7.23], [2.47, 1.18, 3.42], [9.65, 7.45, 4.27], [1.65, 8.16, 2.75]], "Ni": [[6.87, 9.36, 6.2], [7.78, 6.67, 0.75], [5.18, 4.5, 3.48], [2.6, 5.38, 7.7], [4.04, 9.54, 6.94], [3.9, 2.96, 4.95], [1.79, 9.06, 6.74], [1.12, 6.92, 9.73], [1.69, 7.31, 5.13], [5.43, 8.15, 8.03], [6.08, 7.6, 2.2], [6.84, 8.86, 9.96], [6.4, 6.22, 8.96], [5.0, 0.91, 5.28], [5.77, 2.57, 6.97], [5.73, 10.07, 1.59], [3.74, 7.15, 6.38], [0.14, 1.61, 5.28], [0.77, 1.64, 9.74], [2.61, 0.83, 8.41], [7.15, 5.1, 4.89], [9.21, 3.44, 3.45], [7.15, 3.65, 2.21], [3.42, 3.03, 7.45], [7.34, 7.53, 4.53], [0.27, 0.96, 7.47], [9.95, 9.85, 1.05], [4.97, 6.93, 4.3], [0.96, 9.58, 4.6], [1.5, 3.31, 4.49], [4.78, 4.8, 6.31], [8.89, 5.87, 8.89], [5.17, 4.24, 8.74], [8.73, 6.24, 6.38], [3.04, 5.3, 4.51], [9.14, 8.18, 9.72], [9.43, 9.02, 6.58], [4.39, 9.73, 9.61], [10.08, 1.09, 3.01], [3.71, 6.18, 2.23], [8.09, 8.78, 2.2], [9.37, 4.63, 1.13], [3.01, 7.81, 8.63], [1.67, 5.3, 1.26], [9.07, 2.89, 8.48], [4.68, 1.93, 9.18]]}}, "density": {"method": "The volume that VASP's r²SCAN gave after the learned potential's quench.", "known_error": "Against 31 measured amorphous metals it was 3% high on average, and its root-mean-square error in a change was 9%.", "g_per_cm3": 8.02}}